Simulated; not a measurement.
{"formula": "Rb2GdGaSi4O12", "space_group": "C2/c", "property": "Mössbauer parameters", "of": {"nucleus": "155Gd"}, "method": {"name": "r²SCAN", "program": "dft", "known_error": "In our tests its isomer shifts missed 17 measured ones by 0.02 mm/s on average, of a range of 0.7."}, "notes": ["The parameters are for atoms at rest. Velocities are for the γ ray of 86.5 keV. The coupling is eQVzz, for the ground level's tabulated quadrupole moment Q of +1270 mb (Stone, IAEA, INDC(NDS)-0833, 2021).", "The isomer shift is against a source in SmPd₃, from the density at the nucleus by a straight line that is fitted to the measured shifts of 17 sites. Thirteen of those sites are in closely related silicides, and none is in an oxide. In our tests on three metals, Vzz was 0.4 to 1.6 times the measured one.", "Spin–orbit coupling is left out, which can move the gradients at and beside Gd. In our tests it moved some heavy elements' by next to nothing, and Bi's in Bi₂Se₃ by over half.", "The gradients are those of the magnetic state, whose order, uneven filling of the orbitals or slight distortion can give a site a gradient or an asymmetry that the structure's symmetry forbids.", "The remaining notes are on the crystal's structure and ground state.", "The gap in r²SCAN is typically 20 to 30% too narrow, by our tests.", "r²SCAN can choose the wrong magnetic order, or give one to a crystal that really has none."], "caution": "The crystal's structure or ground state is in some doubt; see the notes after the results.", "values": {"sites": {"Gd": {"isomer_shift_mm_per_s": 0.55, "quadrupole_coupling_mm_per_s": 10.21, "Vzz_1e21_V_per_m2": 23.2, "asymmetry": 0.41, "Vzz_axis": "at 86° to its shortest bond (to O)"}}}, "structure": {"cell": {"a": 26.994, "b": 7.323, "c": 14.933, "beta": 123.27}, "sites": [["Rb", "8f", 0.0353, 0.2355, 0.4545], ["Rb", "8f", 0.1916, 0.0049, 0.9657], ["Gd", "8f", 0.2309, 0.2179, 0.7505], ["Ga", "8f", 0.0697, 0.199, 0.7258], ["Si", "8f", 0.0621, 0.2708, 0.922], ["Si", "8f", 0.1194, 0.1417, 0.1605], ["Si", "8f", 0.1622, 0.4756, 0.2959], ["Si", "8f", 0.1673, 0.4705, 0.508], ["O", "8f", 0.0056, 0.3252, 0.6208], ["O", "8f", 0.0672, 0.1381, 0.8412], ["O", "8f", 0.0729, 0.0105, 0.1652], ["O", "8f", 0.0923, 0.1549, 0.0324], ["O", "8f", 0.0972, 0.4616, 0.9415], ["O", "8f", 0.1126, 0.3442, 0.2005], ["O", "8f", 0.1407, 0.312, 0.772], ["O", "8f", 0.172, 0.2935, 0.5752], ["O", "8f", 0.176, 0.4032, 0.4108], ["O", "8f", 0.1874, 0.0779, 0.2266], ["O", "8f", 0.2119, 0.3651, 0.0736], ["O", "8f", 0.2224, 0.4795, 0.2985]], "relaxed_in": "r²SCAN", "starting_structure": "a measured one from the Crystallography Open Database"}, "ground_state": {"method": "r²SCAN", "program": "dft", "energy_above_hull_meV_per_atom": 0, "magnetic_order": "antiferromagnetic", "kind_of_order_is_decided_in_this_method": false}, "notes_on_the_results": {"notes": ["No hyperfine field is given, since in our tests at Eu and Gd its contact part was 3 to 8 times the whole measured field.", "The remaining notes are on the crystal's structure and ground state.", "The magnetic order is undecided, since the lowest states are too close to rank with confidence.", "The gap depends on the order: in r²SCAN and on the same k-points, another state, with a net moment of 3.5 μB per formula unit, has a gap that is 0.06 eV narrower."]}, "run_times": {"this_property": ["r²SCAN single point with electric field gradients (80 atoms, 40 k-points, spin-polarised): 18 min on 16 vCPUs (Intel Xeon)."]}}